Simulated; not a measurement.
{"formula": "Fr2MoO2S2", "space_group": "C2/c", "property": "electric field gradients and quadrupole couplings", "method": {"name": "r²SCAN+rVV10", "program": "dft", "known_error": "In our tests on 74 crystals, 83 quadrupole couplings of various elements lay typically 10% from the measured ones, and within 25% four times in five, though small ones can be far off."}, "notes": ["The gradients are for atoms at rest. Vzz is the tensor's principal value of largest size. A coupling is the size of eQVzz/h, for the isotope's tabulated quadrupole moment Q (Stone, IAEA, INDC(NDS)-0833, 2021).", "We haven't compared a gradient at Fr with measurement, so the known error doesn't cover it.", "The values leave out spin–orbit coupling.", "The remaining notes are on the crystal's structure and ground state.", "Nearly all the compounds of Fr from which the hull is built are copies of like elements' compounds, so a missing competing phase is likelier than usual.", "The gap in r²SCAN+rVV10 is typically 20 to 30% too narrow, by our tests."], "caution": "Some of these results are doubtful; see the notes after them.", "values": {"sites": {"Fr": {"Vzz_1e21_V_per_m2": 7.24, "asymmetry": 0.59}, "Mo": {"Vzz_1e21_V_per_m2": 3.28, "asymmetry": 0.99, "isotope": "95Mo", "quadrupole_coupling_size_MHz": 1.74, "highest_NQR_line_MHz": 0.462}, "O": {"Vzz_1e21_V_per_m2": -1.82, "asymmetry": 0.09, "Vzz_axis": "at 78° to its shortest bond (to Mo)", "isotope": "17O", "quadrupole_coupling_size_MHz": 1.13, "highest_NQR_line_MHz": 0.338}, "S": {"Vzz_1e21_V_per_m2": 3.22, "asymmetry": 0.81, "isotope": "33S", "quadrupole_coupling_size_MHz": 5.4, "highest_NQR_line_MHz": 2.98}}}, "structure": {"cell": {"a": 11.857, "b": 7.814, "c": 9.892, "beta": 117.8}, "sites": [["Fr", "8f", 0.1972, 0.0601, 0.3353], ["Mo", "4e", 0, 0.5813, 0.25], ["O", "8f", 0.1371, 0.4554, 0.3162], ["S", "8f", 0.0133, 0.2534, 0.9399]], "relaxed_in": "r²SCAN+rVV10", "starting_structure": "a guess, made by putting other elements into another crystal's structure, with its cell estimated from like compounds, by learned potentials and a fit to DFT's volumes"}, "ground_state": {"method": "r²SCAN+rVV10", "program": "dft", "energy_above_hull_meV_per_atom": 0, "magnetic_order": "none"}, "notes_on_the_results": {"notes": ["Among the atoms of O, Vzz lies along 2 different directions.", "By Löwdin's projections, O's p orbital along the axis of Vzz holds 1.66 electrons, and the two across it 1.58 each on average. These counts move charge from anions to cations, so they compare only between sites with like neighbours, and to about 0.03 electron. In our tests an imbalance of under 0.2 electron followed the gradient poorly.", "Where the asymmetry is near 1, Vzz's sign and axis say little."]}, "run_times": {"this_property": ["r²SCAN+rVV10 single point with electric field gradients (14 atoms, 100 k-points): 22 s on 16 vCPUs (Intel Xeon).", "r²SCAN+rVV10 single point (14 atoms, 100 k-points): 50 s on 16 vCPUs (Intel Xeon).", "Together these used 19 vCPU-minutes."]}}